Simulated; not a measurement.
{"formula": "RbSnH3", "space_group": "Pnma", "property": "spin–orbit splittings at the band edges", "method": {"name": "r²SCAN with spin–orbit coupling", "program": "dft", "known_error": "In our tests on 11 semiconductors with no atom heavier than tellurium, r²SCAN's split-off energies were typically 5% under the measured ones (in Carrier and Wei, arXiv:cond-mat/0403409), while its gaps are usually too narrow, and its spin splittings have had only one test against measurement (Sakano et al., arXiv:1205.3005)."}, "notes": ["The bands, and so the gap, were made self-consistent with spin–orbit coupling, with no atom moved.", "The crystal has an inversion, which with time reversal keeps every level twofold, so no band's spins are split.", "The remaining notes are on the crystal's structure and ground state.", "The gap in r²SCAN is typically 20 to 30% too narrow, by our tests."], "structure": {"cell": {"a": 9.545, "b": 5.834, "c": 7.554}, "sites": [["Rb", "4c", 0.1819, 0.25, 0.1441], ["Sn", "4c", 0.0497, 0.25, 0.6451], ["H", "4c", 0.3662, 0.25, 0.8019], ["H", "8d", 0.0824, 0.0291, 0.8077]], "relaxed_in": "r²SCAN", "starting_structure": "a guess, made by putting other elements into a known structure and scaling its cell"}, "values": {"r²SCAN_gap_without_the_coupling_eV": 2.77, "r²SCAN_gap_with_the_coupling_eV": 2.75, "valence_top_at": "Γ", "conduction_bottom_at": "Γ", "valence_spin_splitting_meV": 0, "valence_spin_splitting_coefficient_α_eV_Å": 0, "conduction_spin_splitting_meV": 0, "conduction_spin_splitting_coefficient_α_eV_Å": 0}, "ground_state": {"method": "r²SCAN", "program": "dft", "energy_above_hull_meV_per_atom": 23, "magnetic_order": "none"}, "notes_on_the_results": {"notes": ["Without the coupling, neither edge is a threefold level that lies clear of the other bands, so no split-off energy is given."]}, "run_times": {"this_property": ["r²SCAN+SOC single point with band energies (20 atoms, 24 k-points, with a search for the band edges over many further k-points): 6 s on 16 vCPUs (AMD EPYC)."]}}